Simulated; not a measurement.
{"formula": "RbTa(PO4)2", "space_group": "P-3", "property": "relaxed structure and formation energy", "method": {"name": "r²SCAN", "program": "dft", "known_error": "On oxides and halides in our tests, it missed measured formation enthalpies by 0.07 eV per atom and volumes by 1% on average. Its competing phases and elements may have used any of our builds. Put on one zero, their energies agreed within 0.13 meV per atom in nine of ten, but about one magnetic run in fifty ended in another state."}, "notes": ["The values with spin–orbit coupling rest on a further run, with no atom moved. All the others leave it out.", "The hull is built from a list of measured and predicted phases of these elements, in the same method. Most of those were relaxed by a learned potential and then loosely by DFT, which in a few left the potential's cell as it was.", "In our tests the cohesive energies of 22 transition metals missed by 0.4 eV per atom on average, and a compound carries its elements' errors in proportion.", "A label such as O1 counts that element's sites, in the structure's order.", "The formation energy is relative to bcc Rb, bcc Ta, black P (measured enthalpies usually start from red P or else from white P, which lies higher) and O₂ molecules.", "In a wide-gap oxide of Ti, V, Nb, Ta, Mo or W, the gap in r²SCAN is typically 0 to 15% below the measured edge of absorption, by our tests.", "With spin–orbit coupling a gap in r²SCAN is usually too narrow, so it needn't be nearer the real one than the gap without."], "values": {"formation_energy_eV_per_atom": -2.675, "energy_above_hull_meV_per_atom": 0, "cohesive_energy_eV_per_atom": 5.86, "band_gap_eV": 4.22, "gap_is_direct": false, "least_direct_gap_eV": 4.28, "density_g_per_cm3": 4.01, "volume_Å3_per_atom": 15.75, "magnetic_order": "none", "formation_energy_with_spin_orbit_eV_per_atom": -2.674, "band_gap_with_spin_orbit_eV": 4.11, "least_direct_gap_with_spin_orbit_eV": 4.13, "dimensions_of_bonding": 3, "is_polar": false, "nearest_neighbours_Å": {"P–O": 1.48, "Ta–O": 1.96, "Rb–O": 3.1}, "neighbours": {"Rb": "12 O (6 at 3.10 and 6 at 3.51 Å)", "Ta": "6 O at 1.96 Å [TaO₆ octahedron]", "P": "4 O (1 at 1.48 and 3 at 1.56 Å)", "O1": "1 P at 1.48 Å and 3 Rb at 3.10 Å", "O2": "1 P at 1.56 Å, 1 Ta at 1.96 Å (P–O–Ta 151°) and 1 Rb at 3.51 Å"}, "shortest_distances_of_other_pairs_Å": {"Rb–P": 3.85}, "lowest_mixture_of_other_formulas": [{"formula": "TaO(PO4)", "space_group": "Pnma", "share_of_atoms": 0.583, "formation_energy_eV_per_atom": -2.812, "structure_is_from": "the Materials Project"}, {"formula": "RbPO3", "space_group": "P2_1/c", "share_of_atoms": 0.417, "formation_energy_eV_per_atom": -2.446, "structure_is_from": "the Materials Project"}], "energy_above_that_mixture_meV_per_atom": -15}, "structure": {"cell": {"a": 5.052, "c": 8.55}, "sites": [["Rb", "1a", 0, 0, 0], ["Ta", "1b", 0, 0, 0.5], ["P", "2d", "1/3", "2/3", 0.2947], ["O", "2d", "1/3", "2/3", 0.122], ["O", "6g", 0.097, 0.352, 0.3659]], "relaxed_in": "r²SCAN", "before_relaxation": {"source": "a calculated one from the Open Quantum Materials Database", "space_group": "P-3", "cell": {"a": 4.876, "c": 8.588}, "sites": [["Rb", "1a", 0, 0, 0], ["Ta", "1b", 0, 0, 0.5], ["P", "2d", "1/3", "2/3", 0.2905], ["O", "2d", "1/3", "2/3", 0.1175], ["O", "6g", 0.0651, 0.3518, 0.3631]]}}, "notes_on_the_results": {"notes": ["DFT reaches this structure both by itself and after a learned potential has taken the relaxation's first steps. No distortion of lower symmetry was looked for, except any that an order of spins or orbitals brings, so the crystal may be unstable against one.", "Through its 6 O, Ta shares corners with 6 P. Through its 4 O, P shares corners with 3 Ta. That count leaves out Rb.", "Another structure of this formula, one from the Materials Project in space group C2/m, lies 1 meV per atom below the crystal, which counts as a tie, and its volume is about 2% larger.", "No moments survive from a start with parallel spins.", "The band gap is indirect, from A to M. The least direct gap lies at A."]}, "run_times": {"relaxation_and_ground_state": ["The learned potential PET-MAD, first guess at the structure, which DFT may not use (12 atoms): 16 s on 4 vCPUs (AMD EPYC).", "r²SCAN single point, 4 runs (12 atoms): from 8 s (36 k-points) to 24 s (243 k-points) on 4 vCPUs (Intel Xeon), summing to 54 s.", "r²SCAN relaxation, 2 runs (12 atoms): 11 s (75 k-points, 5 steps) and 11 s (48 k-points, 6 steps) on 4 vCPUs (Intel Xeon).", "r²SCAN single point with band energies, 2 runs (12 atoms, 75 k-points): 11 s (bands at 24 k-points) and 16 s (bands at 74 k-points) on 4 vCPUs (Intel Xeon).", "r²SCAN+SOC single point with band energies, 2 runs (12 atoms, 36 k-points): 6 s (bands at 9 k-points) and 8 s (with a search for the band edges over many further k-points) on 16 vCPUs.", "Together these used 12 vCPU-minutes."]}}